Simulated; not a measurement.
{"formula": "Mn2WSe4", "space_group": "P1", "property": "lattice thermal conductivity", "of": {"temperature_K": 600}, "method": {"name": "the phonons' Boltzmann equation with three-phonon, four-phonon and isotope scattering but none by electrons or spins, and wave-like tunnelling between branches, on forces from r²SCAN", "program": "The DFT code, phono3py 4.13 and FourPhonon 1.3, with our own scripts for the force constants", "known_error": "In our test on six metals, against the lattice's part in published calculations that have the electrons' scattering, three came within 15% and three were about 2 to 4 times too high, and four carbides and nitrides that we checked for their high values were 4 to 9 times too high."}, "notes": ["The crystal is taken as perfectly ordered, and any mixing of its elements on one kind of site, as in a solid solution, would usually lower the conductivity, and greatly if their masses differ widely.", "The conductivity is a mean over directions, for the perfect lattice as it is at 0 K, whether or not that survives to this temperature.", "The force constants were fitted to the forces in 130 randomly displaced supercells, without the long-range forces of Born charges, which need a gap.", "The forces are those of the antiferromagnetic state that was calculated, at 0 K. Heat that the spins carry is left out, and so is their scattering of phonons. That scattering would lower the lattice's part, above all where the spins are disordered.", "In r²SCAN the crystal has no gap, or one of under 0.1 eV. Heat that electrons carry, which is most of a good metal's, is left out, and so is their scattering of phonons. In our test, InAs, InSb and black phosphorus, whose calculated gaps are under 0.1 eV, came within 13% of their measured conductivities. Cu, TiC and θ-TaN came within 15% of the lattice's part in published calculations that have that scattering, but W was 4 times as high. Al was about 2 to 3.5 times as high as published even without it. TiN, HfN, TaC and NbC, which were checked for their high values, were 4 to 9 times as high as published lattice parts.", "The strongest bonds set the cubic forces' share, which says little of a loosely held atom.", "The carriers' medians are weighted by the heat that each mode carries, and that of the free path needn't be the product of the other two. These medians follow whichever modes still carry the heat, so more scattering can raise them.", "Branches are counted from the lowest at each wavevector.", "The phonons' mesh has 567 wavevectors, and a listed mode's share of the heat is that of all its equivalent wavevectors together. The modes nearest Γ also stand for the longer waves that the mesh misses, so their shares, and those of the lowest frequencies, depend on the mesh.", "Tunnelling between branches is in the conductivity, and is left out of the shares of the heat and of the medians.", "An element's sites are numbered in the order in which the structure lists them.", "The heat capacity and the diffusivity too are the vibrations' alone.", "The supercells' electrons are smeared by 0.2 eV, which weakens any anomaly that comes from the Fermi surface.", "Wavevectors q are in the reciprocal axes of the conventional cell.", "The values leave out spin–orbit coupling.", "The remaining notes are on the crystal's structure and ground state.", "Without a U, r²SCAN can turn an insulating sulfide or selenide with moments into a metal, as r²SCAN did GaV₄S₈ in our tests, though most such metals had no gap in HSE06 either.", "r²SCAN can give a metal moments that are too large, or that the real one lacks, and can choose the wrong order."], "caution": "The crystal's structure or ground state is in some doubt; see the notes after the results.", "values": {"conductivity_W_per_m_K": 1.5, "conductivity_by_axis_W_per_m_K": {"a": 1.7, "b": 1.5, "c": 1.3}, "isotopically_pure_conductivity_W_per_m_K": 1.5, "conductivity_in_100_nm_grains_W_per_m_K": 1.1, "conductivity_by_axis_within_one_100_nm_grain_W_per_m_K": {"a": 1.2, "b": 1.1, "c": 0.97}, "frequency_below_which_heat_is_carried_in_100_nm_grains_cm-1": {"50%": 34, "90%": 64}, "percent_of_heat_by_the_lowest_three_branches_in_100_nm_grains": 90, "lattice_thermal_diffusivity_mm2_per_s": 0.79, "isochoric_heat_capacity_MJ_per_m3_K": 1.86, "heat_carriers": {"median_free_path_nm": 27, "median_speed_km_per_s": 1.8, "median_lifetime_ps": 13, "percent_of_heat_capacity_that_carries_half_the_heat": 0.77}, "frequency_below_which_heat_is_carried_cm-1": {"50%": 29, "90%": 56}, "percent_of_heat_by_frequency_cm-1": {"0 to 10": 9, "10 to 20": 16, "20 to 30": 28, "30 to 40": 20, "40 to 50": 14, "50 to 60": 5, "60 to 70": 4, "70 to 80": 2, "over 80": 3}, "percent_of_heat_by_branch": {"1": 36, "2": 32, "3": 25, "4": 2, "5": 2, "6": 1, "7 to 42": 3}, "modes_that_carry_the_most_heat": [{"branch": 1, "at": "q = (1/9, 0, 0)", "equivalent_wavevectors": 2, "frequency_cm-1": 8, "speed_km_per_s": 1.5, "lifetime_ps": 180, "percent_of_heat": 2.5}, {"branch": 2, "at": "q = (0, 0, 1/7)", "equivalent_wavevectors": 2, "frequency_cm-1": 10, "speed_km_per_s": 1.5, "lifetime_ps": 130, "percent_of_heat": 2.2}, {"branch": 3, "at": "q = (1/9, 0, 0)", "equivalent_wavevectors": 2, "frequency_cm-1": 20, "speed_km_per_s": 3.5, "lifetime_ps": 23, "percent_of_heat": 1.7}, {"branch": 1, "at": "q = (0, 1/9, 0)", "equivalent_wavevectors": 2, "frequency_cm-1": 7, "speed_km_per_s": 1.5, "lifetime_ps": 120, "percent_of_heat": 1.6}, {"branch": 2, "at": "q = (0, 1/9, 0)", "equivalent_wavevectors": 2, "frequency_cm-1": 8, "speed_km_per_s": 1.5, "lifetime_ps": 130, "percent_of_heat": 1.6}, {"branch": 2, "at": "q = (1/9, 0, 0)", "equivalent_wavevectors": 2, "frequency_cm-1": 9, "speed_km_per_s": 1.6, "lifetime_ps": 100, "percent_of_heat": 1.5}, {"branch": 3, "at": "q = (0, 1/9, 0)", "equivalent_wavevectors": 2, "frequency_cm-1": 19, "speed_km_per_s": 3.4, "lifetime_ps": 22, "percent_of_heat": 1.4}, {"branch": 1, "at": "q = (0, 0, 1/7)", "equivalent_wavevectors": 2, "frequency_cm-1": 10, "speed_km_per_s": 1.4, "lifetime_ps": 89, "percent_of_heat": 1.4}], "heat_capacity_weighted_anharmonic_linewidth_percent_of_frequency": 3.8, "cubic_forces_at_classical_thermal_displacements_percent_of_harmonic": 27, "four_phonon_percent_of_heat_carrying_phonons_scattering": 6, "tunnelling_percent_of_conductivity": 9}, "structure": {"cell": {"a": 6.635, "b": 6.752, "c": 6.89, "alpha": 93.03, "beta": 92.02, "gamma": 94.26}, "sites": [["W", "1a", 0, 0, 0], ["W", "1a", 0.3007, 0.8087, 0.8709], ["Mn", "1a", 0.1019, 0.4368, 0.8191], ["Mn", "1a", 0.1435, 0.6932, 0.204], ["Mn", "1a", 0.7529, 0.6444, 0.9686], ["Mn", "1a", 0.9484, 0.7898, 0.6232], ["Se", "1a", 0.1716, 0.0956, 0.6804], ["Se", "1a", 0.2639, 0.6111, 0.5491], ["Se", "1a", 0.3337, 0.0119, 0.1944], ["Se", "1a", 0.4065, 0.5049, 0.0445], ["Se", "1a", 0.6727, 0.9599, 0.7915], ["Se", "1a", 0.7755, 0.4639, 0.6478], ["Se", "1a", 0.8236, 0.8523, 0.2816], ["Se", "1a", 0.9323, 0.3676, 0.1273]], "relaxed_in": "r²SCAN", "starting_structure": "a guess, made by putting other elements into a known structure and scaling its cell"}, "ground_state": {"method": "r²SCAN", "program": "dft", "energy_above_hull_meV_per_atom": 258, "magnetic_order": "antiferromagnetic"}, "notes_on_the_results": {"notes": ["The conductivity would be 5% higher without four-phonon scattering, and unchanged in the relaxation-time approximation.", "Our own correction for the longest sound waves, which phono3py's mesh samples poorly, gives 12% of the conductivity.", "The grains' walls are taken to scatter every phonon. The conductivity in grains includes 0.14 W/(m K) of tunnelling, which was calculated again with the walls' scattering added to the modes' widths. The values by axis within one grain include tunnelling.", "Tunnelling isn't calculated again for the mean values without four-phonon scattering and with one isotope of each element, but is held at 0.14 W/(m K).", "By the fitted force constants, the lowest optical mode at Γ is 75 cm⁻¹, with 67% of its kinetic energy on Se (16% on Se3 and 14% on Se6), 18% on Mn and 15% on W (11% on W1); and the lowest mode of the waves that double the cell, at q = (0, 0, 1/2), is 28 cm⁻¹, moving the atoms mostly along a, with 48% of its kinetic energy on Se, 35% on W (18% on W1 and 18% on W2) and 16% on Mn. Under 40 cm⁻¹ the fit can be off by tens of cm⁻¹, and can hide a weak instability. A mode can be low because its atoms are heavy, so these shares needn't show which atom is held most loosely.", "A separate calculation of its harmonic spectrum, by frozen waves, found no imaginary mode at its own wavevectors.", "The remaining notes are on the crystal's structure and ground state.", "Against the structure on which the magnetic orders were first compared, the lowest one's relaxation strains the crystal by up to 1.4% and shifts atoms by up to 0.10 Å."]}, "run_times": {"this_property": ["Drawing of randomly displaced supercells: 4 s on 4 vCPUs (AMD EPYC).", "r²SCAN single point, 146 runs (spin-polarised): from 1.9 min (84 atoms, 12 k-points) to 16 min (140 atoms, 12 k-points) on 16 vCPUs, summing to 13 h.", "phono3py and FourPhonon, phonon Boltzmann transport with three-phonon scattering and randomly sampled four-phonon processes, after a fit of force constants to given forces (14 atoms, 567 three-phonon q-points): 21 min on 32 vCPUs (AMD EPYC).", "Together these used 226 vCPU-hours."]}}